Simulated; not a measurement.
{"formula": "YCoGa3Ge", "space_group": "I4mm", "property": "plasma frequency and Fermi velocity", "method": {"name": "r²SCAN", "program": "The DFT code and BoltzTraP2 26.3.1", "known_error": "In our tests on 28 metals, its plasma frequencies missed the measured ones by 13% in the median and were mostly too high, most of all in the magnets Fe and FeSn, at 1.7 and 2.6 times the measured."}, "notes": ["BoltzTraP2 interpolated the bands from 273 irreducible k-points. The sums over the Fermi surface are at 300 K, without spin–orbit coupling. The plasma frequency is Drude's, unscreened. All electrons are taken to have one mean free path λ, which isn't calculated. Correlations that make electrons heavier are left out.", "The remaining notes are on the crystal's structure and ground state.", "r²SCAN puts the magnetic metals Cr, Fe and Co too low in energy beside many of their compounds, so one that has been made can seem unstable, most of all where that element is among its competing phases."], "values": {"plasma_frequency_eV": 3.39, "rms_fermi_velocity_1e5_m_per_s": 5.41, "resistivity_times_mean_free_path_1e-16_ohm_m2": 24.2, "lowest_plasma_frequency_eV": 1.71, "highest_plasma_frequency_eV": 3.97, "resistivity_times_mean_free_path_along_best_axis_1e-16_ohm_m2": 17.9, "resistivity_times_mean_free_path_along_worst_axis_1e-16_ohm_m2": 84.0}, "structure": {"cell": {"a": 4.157, "c": 23.927}, "sites": [["Y", "2a", 0, 0, 0], ["Y", "2a", 0, 0, 0.2946], ["Co", "2a", 0, 0, 0.1424], ["Co", "2a", 0, 0, 0.8631], ["Ga", "4b", 0, 0.5, 0.0903], ["Ga", "4b", 0, 0.5, 0.1964], ["Ga", "4b", 0, 0.5, 0.4026], ["Ge", "2a", 0, 0, 0.4999], ["Ge", "2a", 0, 0, 0.7701]], "relaxed_in": "r²SCAN", "starting_structure": "a calculated one, made by putting other elements into a structure from the Materials Project or the Crystallography Open Database and relaxing it with the learned potential PET-OMat"}, "ground_state": {"method": "r²SCAN", "program": "dft", "energy_above_hull_meV_per_atom": 15, "magnetic_order": "none"}, "notes_on_the_results": {"notes": ["The plasma frequency is 3.97 eV in the ab plane and 1.71 along c, with a root mean square of 3.39. On their own k-mesh, these sums have 0.26 states per eV and atom at the Fermi level.", "The resistivity times λ is 17.9 × 10⁻¹⁶ Ω m² in the ab plane and 84.0 along c, with a harmonic mean of 24.2."]}, "run_times": {"this_property": ["r²SCAN single point with band energies (12 atoms, 256 k-points, bands at 51 k-points): 30 s on 4 vCPUs (AMD EPYC).", "r²SCAN single point with band energies, 4 runs (12 atoms, 256 k-points): from 13 s (bands at 106 k-points) to 40 s (bands at 320 k-points) on 16 vCPUs (AMD EPYC), summing to 1.8 min.", "BoltzTraP2, band interpolation and Boltzmann transport, 3 runs (12 atoms, 6 bands): from 5 s (51 irreducible k-points) to 6 s (273 irreducible k-points) on 4 vCPUs (AMD EPYC), summing to 16 s.", "Together these used 32 vCPU-minutes."]}}